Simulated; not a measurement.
{"step": "CH3CHCHC(CH3)O* → CH3CCHC(CH3)O* + H*", "face": "Al₃Sc(111)", "about": "Part of a network of reactions for the thermal atomic layer deposition of Al3Sc on itself. The slab was cut from the crystal at rev-vdW-DF2's lattice (a = 4.094 Å), and is 7.3 Å thick, with its lowest 50% of atoms held and Al and Sc outermost. In rev-vdW-DF2 it had the lowest surface energy of 9 endings of 5 low-index faces that aren't polar, each in its smallest cell, at chemical potentials midway between those of the film's equilibria with its two neighbouring solids. In rev-vdW-DF2's tests of this slab with Cl, CO and an adatom, a finer k-mesh than the energies' moved an energy of adsorption by up to 0.03 eV (2.3%), a wider cell (where the site was the same) by 0.04 eV (2.8%), and more held layers by 0.11 eV (7.6%), where the percentages are of those energies' mean size.", "method": "Plane-wave PAW DFT in our DFT code. rev-vdW-DF2 made the structures and vibrations, from starts that learned potentials proposed, and r²SCAN+rVV10, optB88-vdW and RPBE are single points on those structures. optB88-vdW is close kin to rev-vdW-DF2, so their agreement shows little, and RPBE has no dispersion, so it binds large fragments too weakly. A star marks what is adsorbed. Each fragment is alone in its cell on a clean face, where a film that grows is crowded and rough. Energies are electronic, with no zero-point energy unless they say so. The slab is Al48Sc16, with its lowest 32 atoms held, in a cell of 1.16 nm² by 25 Å, with a dipole correction. Its k-mesh is 2×2 shifted for structures and 3×3 shifted for energies, which are extrapolated from a Gaussian smearing of 0.2 eV. Each energy had a search for lower electronic states. rev-vdW-DF2's also tested for a magnet, and the other methods have spin only where it found one. Wavenumbers are with the slab held still, so by the reduced mass the stretch of a bond to one of its atoms is too low, by up to about half where that atom is much the lighter. Reactants and products are each at their lowest found, and apart, from runs that aren't among those timed here. Free molecules and solids were relaxed in rev-vdW-DF2 too, in cells and meshes of their own, and each method has one cutoff for them and the slab. Atoms count as bonded within 1.22 times the sum of their covalent radii plus 0.1 Å, and hollows of different stacking aren't told apart.", "search": "The learned potential PET-MAD began 18 scans and 40 guesses with the bonds half made, and refined the lowest, which it also tried at 24 other places. Another learned potential climbed from 32 copies of the lowest tops. DFT tried 4 of the lowest paths, and a lower one may exist. Moves between sites and conformers are taken to be faster than the step. One calculator jumped between all these structures, which is the likely cause of any warning on its trajectory's energy.", "known_errors": ["Against 15 barriers of small molecules on Ru, Rh, Ir and NiAl, derived from measurements (three are those of functionals that match molecular beams, one of them RPBE), the mean absolute error was 0.41 eV (46% of the mean size) in rev-vdW-DF2, 0.50 (55%) in r²SCAN+rVV10, 0.35 (39%) in optB88-vdW and 0.16 (18%) in RPBE. On average rev-vdW-DF2 put the 7 from the gas 0.56 eV (77%) too low, the 5 splittings on the surface 0.29 eV (31%) too low and the 3 recombinations 0.28 eV (22%) too high. In rev-vdW-DF2, 29 differences between them of over 0.2 eV (0.87 on average) were 58% off, and 86% had the right sign. So rev-vdW-DF2 missed our pass mark (0.2 eV and 25%, with differences under 50% off and 85% right in sign). RPBE met it. Trends between faces are barely tested. No measured case had a halogen, a precursor or a large ligand, or was on Mo or a silicide.", "A random 162 steps were searched again on PET-MAD alone, about three times as hard and from another seed. In rev-vdW-DF2 its top was over 0.1 eV lower (about 14% of a typical barrier) in 24, and that much higher in 11. Only 10 of the lower ones were converged saddles that lead to the products, and those were at most 0.5 eV lower.", "As a test of the program alone, VASP made r²SCAN+rVV10 single points on the same structures for 1099 steps of smaller fragments without spin. Its barriers differed from our DFT code's by a mean 0.004 eV (0.6% of their mean size), and by at most 0.03."], "outcome": "The top is a saddle that was converged on DFT's forces, with a negative curvature along its mode. DFT relaxations from its two sides gave the structures before and after it. Those could stop at 0.05 eV/Å, so either may be a shelf and no true minimum.", "top_above_the_reactants_eV": {"rev-vdW-DF2": 0.9, "r²SCAN+rVV10": 0.93, "optB88-vdW": 0.93, "RPBE": 0.98, "range": "0.08 eV, 9% of their mean size (0.03 eV without RPBE)"}, "top_above_the_free_molecule_eV": {"rev-vdW-DF2": -1.35, "r²SCAN+rVV10": -1.46, "optB88-vdW": -1.37, "RPBE": 0.2, "range": "1.66 eV, 152% of their mean size (0.11 eV without RPBE)", "signs": "differ, but only by RPBE's"}, "reaction_energy_eV": {"rev-vdW-DF2": -0.17, "r²SCAN+rVV10": -0.23, "optB88-vdW": -0.18, "RPBE": -0.06, "range": "0.17 eV, 106% of their mean size (0.06 eV without RPBE)", "signs": "agree"}, "rates": {"about": "By transition-state theory, at kT/h over the highest in free energy of the top and the two sides, with no tunnelling, diffusion or count of equivalent paths. Where two fragments meet, a constant is per site, and is to be multiplied by both coverages. The adsorbate's atoms vibrate harmonically on a rigid slab, with imaginary modes and those under 50 cm⁻¹ raised to that, which understates the entropy of what is loosely bound.", "°C": [200, 300, 400], "forward": {"rev-vdW-DF2_zero_point_change_to_the_top_eV": -0.19, "rev-vdW-DF2_prefactor_over_the_top_at_300_°C_per_s": "1.0e+13", "log10_rate_constant_per_s": {"rev-vdW-DF2": [5.3, 6.7, 7.7], "r²SCAN+rVV10": [4.9, 6.4, 7.5], "optB88-vdW": [5.0, 6.5, 7.5], "RPBE": [4.5, 6.0, 7.1], "range": [0.8, 0.7, 0.6], "range_without_RPBE": [0.4, 0.3, 0.2]}}, "backward": {"rev-vdW-DF2_zero_point_change_to_the_top_eV": -0.04, "rev-vdW-DF2_prefactor_over_the_top_at_300_°C_per_s": "2.2e+13", "log10_rate_constant_per_s": {"rev-vdW-DF2": [2.2, 4.2, 5.6], "r²SCAN+rVV10": [1.3, 3.4, 5.0], "optB88-vdW": [1.9, 3.9, 5.4], "RPBE": [2.6, 4.6, 5.9], "range": [1.3, 1.2, 0.9], "range_without_RPBE": [0.9, 0.8, 0.6]}}, "from_the_gas": {"about": "Of an ideal gas that is trapped at every collision, and then either leaves or takes this step, on 15 sites a nm².", "collisions_per_site_and_s_at_10_Pa": [8800.0, 8000.0, 7400.0], "log10_chance_per_collision": {"rev-vdW-DF2": [0.0, 0.0, 0.0], "r²SCAN+rVV10": [0.0, 0.0, 0.0], "optB88-vdW": [0.0, 0.0, 0.0], "RPBE": [-6.6, -6.4, -6.2], "range": [6.6, 6.4, 6.2], "range_without_RPBE": [0.0, 0.0, 0.0]}}}, "in_rev-vdW-DF2": {"apart": {"CH3CHCHC(CH3)O*": "C to 1 Al and 1 Sc; C to 1 Sc (×2); O to 2 Al and 1 Sc", "CH3CCHC(CH3)O*": "C to 1 Sc; H to 1 Sc; C to 2 Al and 1 Sc; O to 1 Al and 1 Sc", "H*": "H to 2 Al and 1 Sc"}, "along_the_path": {"before": {"eV_against_the_top_on_the_structures_mesh": -0.71, "parting_C5–H6_Å": 1.13, "bonded": "C to 1 Al and 1 Sc; H to 1 Sc; O to 1 Al and 1 Sc"}, "top": {"eV_against_the_top_on_the_structures_mesh": 0.0, "parting_C5–H6_Å": 1.72, "bonded": "C to 1 Sc; H to 1 Sc; C to 1 Al and 1 Sc; H to 1 Al and 1 Sc; O to 1 Al and 1 Sc"}, "after": {"eV_against_the_top_on_the_structures_mesh": -0.96, "parting_C5–H6_Å": 3.26, "bonded": "C to 1 Sc; H to 1 Sc; C to 2 Al and 1 Sc; H to 2 Al and 1 Sc; O to 1 Al and 1 Sc"}}, "at_the_top": {"bonds_to_the_slab_Å": {"C1–Sc(s)": [2.62], "H3–Sc(s)": [2.2], "C5–Al(s)": [2.2], "C5–Sc(s)": [2.3], "H6–Sc(s)": [1.97], "H6–Al(s)": [1.97], "O14–Al(s)": [1.9], "O14–Sc(s)": [2.16]}, "own_bonds_Å": {"C1–C5": 1.52, "C5–C7": 1.46, "C7–C9": 1.36, "C9–C10": 1.49, "C9–O14": 1.36}, "bader_charge_e": -2.2, "bader_charges_e": {"C1": -0.04, "C5": -0.76, "C7": -0.03, "C9": 0.48, "C10": 0.03, "O14": -1.4}, "work_function_eV": {"clean": 4.43, "with_it": 3.75}, "d_band_centre_of_the_bonded_atoms_when_clean_eV": 1.95, "largest_move_of_a_slab_atom_Å": 0.27, "wavenumbers_cm-1": "1015i 55 103 123 131 171 205 221 247 257 297 368 406 482 538 619 780 820 900 919 977 992 1013 1046 1162 1175 1290 1316 1351 1358 1373 1410 1423 1476 1566 2692 2893 2922 2949 2974 3034 3041", "structure_Å": "C1 0.00 0.00 2.46; H2 -0.15 -0.72 3.28; H3 0.88 -0.38 1.88; H4 0.36 0.96 2.87; C5 -1.29 0.21 1.67; H6 -1.55 -1.39 1.10; C7 -2.40 0.42 2.59; H8 -2.15 0.79 3.59; C9 -3.71 0.12 2.38; C10 -4.82 0.33 3.35; H11 -4.46 0.78 4.28; H12 -5.59 1.00 2.91; H13 -5.32 -0.63 3.57; O14 -4.10 -0.43 1.20; Sc(s) -0.10 -0.73 -0.06; Al(s) -1.49 1.73 0.10; Al(s) -2.94 -0.92 -0.22; Sc(s) -5.80 -0.77 -0.10"}}, "notes": ["No barrier was sought between the gas and its adsorbed state."], "run_times": ["a search for a fragment's poses with the learned potential PET-MAD (78 atoms): 692 s on 16 vCPUs (Intel Xeon).", "a search for a step's saddles with the learned potential PET-MAD (78 atoms): 483 s on 16 vCPUs (AMD EPYC).", "rev-vdW-DF2 search for a saddle and its ends in our DFT code, with the learned potential PET-MAD choosing the steps, 2 runs (78 atoms): 318 to 1,303 s each on 16 vCPUs (AMD EPYC, Intel Xeon).", "rev-vdW-DF2 relaxation of a slab in our DFT code (64 atoms): 17 s on 16 vCPUs (AMD EPYC).", "rev-vdW-DF2 single point on a slab in our DFT code, with a search for lower electronic states, 3 runs (64 to 78 atoms): 14 to 161 s each on 16 vCPUs (AMD EPYC).", "r²SCAN+rVV10 single point on a slab in our DFT code, with a search for lower electronic states, 2 runs (64 to 78 atoms): 59 to 169 s each on 16 vCPUs (AMD EPYC, Intel Xeon).", "optB88-vdW single point on a slab in our DFT code, with a search for lower electronic states, 2 runs (64 to 78 atoms): 23 to 31 s each on 16 vCPUs (AMD EPYC).", "RPBE single point on a slab in our DFT code, with a search for lower electronic states, 2 runs (64 to 78 atoms): 12 to 29 s each on 16 vCPUs (AMD EPYC, Intel Xeon).", "searches for saddles and their ends with a learned potential, and not DFT (78 atoms): 17 s on one shared H100.", "rev-vdW-DF2 force constants of an adsorbate by finite differences in our DFT code, 3 runs (78 atoms): 262 to 394 s each on 16 vCPUs (AMD EPYC)."]}